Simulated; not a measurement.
{"material": "amorphous SiO₂", "defect": "Tl in place of Si", "method": "These results are calculated by density functional theory, in the hybrid HSE06 unless a key names another functional. The film is modelled by 6 periodic cells, with no surface, which were chosen from 12 for a low energy, a wide gap and few dangling bonds. First the learned potential PET-MAD-S 1.6 quenched them from the melt at about 80 K/ps, with springs to keep hot anions from pairing. r²SCAN then aged each by keeping whichever of over 100 local disturbances lowered it, and r²SCAN+rVV10 relaxed it to zero stress. Plain r²SCAN then relaxed its atoms once more. Each site is a random Si atom of a cell. The film only relaxes about the defect, and isn't melted or annealed with it, so an impurity that was there during growth may be bonded otherwise. Our plane-wave PAW DFT code relaxed each charge at fixed volume and spin, first in r²SCAN (500 eV) from distorted starts and from the neighbouring charges' structures, and then in HSE06 (450 eV) from the best of those, at the k-point (¼, ¼, ¼), with Γ too for the band edges. Spin–orbit coupling and zero-point motion are left out. Charged cells have Kumagai and Oba's correction, and vertical levels that of Gake et al., both in our own code, with the film's dielectric constants from perturbation theory in r²SCAN, at Γ in one to three of its cells.", "known_error": "In our tests, mostly on vacancies, H and main-group guests in oxides and nitrides, a site's thermodynamic level in HSE06 moved by 0.05 eV in VASP at the same structures (root mean square), by 0.2 in a cell four times as large, and by 0.2 with 60% more starts, which moved a mean of six sites by 0.1. Most hardly moved, and a few by 1 eV or more. Those starts moved HSE06's vertical levels by 0.4 eV, and formation energies in both HSE06 and r²SCAN by 0.2, apart from two sites in Si₃N₄. Where we compared them, HSE06's gaps of such cells lay from about 1.5 eV under measured ones (SiO₂ and AlN) to about 1 over (Nb₂O₅), so whether a level near an edge is in a real film's gap isn't settled.", "check_against_measurements": "In HSE06, eleven vertical levels in amorphous oxides were 0.9 eV from measured absorption, photoemission and detrapping energies (root mean square), which misses our bar of 0.6, though an absorption also has the attraction that these leave out. The error in a change was 1.2 eV, against 2.1 for predicting none. HSE06's thermodynamic levels in two silicate glasses failed against redox potentials in melts: under 80% of pairs were in order, and changes were worse than predicting none. A melt compensates each charge and these cells don't, and the errors follow the defect's charge, by about 1 eV for each unit.", "warnings": ["Some of these results are doubtful; see the notes after them."], "definitions": "A level is the Fermi level at which two relaxed charges are equal in energy, whatever barrier lies between them. A vertical level keeps the atoms of its first charge, and has no attraction between electron and hole. Each method's edges are its own highest filled and lowest empty levels of the same cell with nothing added. They can be tail states, and they and the film's own traps can lie on the miscoordinated atoms that a fast quench leaves. U is the level at which a charge gains an electron less that at which it loses one. It is given only at sites where every carrier is on or beside the defect, and the spin on the Tl changes in both steps with no bond between anions made or broken, so its mean needn't be the difference of the mean levels. A carrier counts as spread if under about half of it lies in a sphere of 15 atoms' volume. So small a cell can't hold a shallow, hydrogen-like state. A state with no unpaired electron is spin-restricted. Each method has its own state of each charge, which is the lowest that it found, except that one with a spread carrier has to be 0.7 eV lower to count, and one with a carrier trapped elsewhere 0.5 eV. Charges that weren't tried can be lower, as the film itself can trap further carriers. A bond is any contact within 0.45 Å of the covalent radii's sum that no third atom bridges at over 80°. Formation energies have the Fermi level at the method's own valence edge, and exchange atoms with hcp Tl and Si. They leave out what the glass itself gained, where undoing the defect shows a gain. If the Tl held all the change, its formal valence would be the charge plus 4. An atom's spin or share is that in its Voronoi cell.", "charges_tried": ["0", "−1", "−2"], "charges_left_out_as_too_large_for_the_cell": ["−3"], "site": "6 of 6", "place_angstrom": [3.52, 8.88, 8.88], "bonds_of_the_Si_that_was_there_in_r2scan": "O at 1.61, O at 1.62, O at 1.63, O at 1.63 Å", "the_host_cells_atoms_by_number_of_bonds_in_r2scan": {"O": {"2": 72}, "Si": {"4": 36}}, "structure_before_relaxing_made_from_the_r2scan_host": {"lattice_angstrom": [[11.895, -0.315, -0.535], [-0.315, 11.763, -0.245], [-0.535, -0.245, 11.568]], "positions_angstrom": {"O1": [7.01, 2.31, 7.44], "O2": [3.79, 7.68, 5.48], "O3": [6.27, 6.72, 5.61], "O4": [5.13, 6.77, 0.76], "O5": [3.93, 9.84, 2.13], "O6": [6.2, 2.15, 0.77], "O7": [4.77, 0.91, 2.58], "O8": [8.99, 0.63, 6.83], "O9": [10.83, 5.07, 5.82], "O10": [11.4, 1.51, 8.77], "O11": [4.18, 3.23, 3.4], "O12": [0.66, 2.2, 5.0], "O13": [10.05, 10.08, 6.47], "O14": [0.04, 6.63, 8.41], "O15": [2.13, 10.5, 0.28], "O16": [8.41, 5.44, 6.81], "O17": [2.08, 1.24, 6.97], "O18": [3.14, 10.77, 6.29], "O19": [2.69, 3.73, 0.5], "O20": [10.22, 3.77, 8.01], "O21": [8.09, 3.7, -0.16], "O22": [11.34, 9.87, 0.41], "O23": [8.19, 1.07, -0.55], "O24": [7.39, 6.51, 1.95], "O25": [7.14, 1.1, 5.07], "O26": [2.71, 5.65, 10.67], "O27": [1.07, 5.8, 0.58], "O28": [11.13, 7.71, 5.82], "O29": [10.66, 0.18, 4.89], "O30": [2.34, 1.82, 2.39], "O31": [4.39, 5.68, 4.0], "O32": [10.57, 6.44, 10.13], "O33": [2.72, 7.92, 7.86], "O34": [10.15, 0.17, 10.63], "O35": [3.76, 1.35, 0.21], "O36": [8.92, 3.07, 5.81], "O37": [5.31, 3.92, 5.64], "O38": [3.78, 5.61, 7.1], "O39": [8.96, 4.37, 2.26], "O40": [5.44, 11.28, 0.52], "O41": [9.53, -0.34, 1.28], "O42": [0.64, 4.11, 9.96], "O43": [2.88, 8.02, 0.55], "O44": [6.59, 4.36, 3.34], "O45": [10.07, 8.13, 8.19], "O46": [5.7, 10.63, 5.77], "O47": [10.46, 4.79, 0.2], "O48": [4.04, 7.93, 10.1], "O49": [5.84, 2.22, 9.77], "O50": [2.49, 10.02, 9.41], "O51": [0.55, 3.34, 7.46], "O52": [8.44, 6.0, 4.28], "O53": [2.68, 3.6, 5.96], "O54": [6.37, 9.0, 1.28], "O55": [4.45, 3.1, 7.88], "O56": [3.46, 1.0, 4.77], "O57": [0.42, 8.62, 10.13], "O58": [10.0, 2.28, 0.91], "O59": [5.52, 7.82, 3.32], "O60": [1.1, 1.72, 0.12], "O61": [11.25, 7.17, 1.14], "O62": [8.12, 10.59, 4.76], "O63": [6.15, 10.86, 3.13], "O64": [8.51, 7.96, 6.07], "O65": [1.36, 9.08, 2.39], "O66": [5.13, 0.51, 7.88], "O67": [4.7, 9.65, 8.07], "O68": [0.16, 11.23, 9.79], "O69": [-0.16, 0.5, 3.05], "O70": [0.94, 11.39, 4.85], "O71": [10.65, 9.41, 2.6], "O72": [1.41, 6.48, 6.14], "Si73": [6.69, 2.12, 11.11], "Si74": [2.58, 0.16, 5.86], "Si75": [11.22, 7.31, 8.96], "Si76": [-0.22, 8.99, 2.05], "Si77": [2.59, 9.38, 1.37], "Si78": [11.45, 6.03, 0.0], "Si79": [4.05, 4.07, 6.67], "Si80": [5.48, 10.26, 1.8], "Si81": [9.93, 8.48, 6.62], "Si82": [5.12, 0.99, 1.01], "Si83": [1.14, 10.05, 10.3], "Si84": [6.65, 11.24, 4.6], "Si85": [9.39, 3.79, 0.82], "Si86": [8.01, 1.81, 6.27], "Si87": [10.57, 10.74, 1.59], "Si88": [7.88, 6.53, 5.71], "Si89": [9.61, 0.86, 0.18], "Si90": [4.62, 10.83, 6.95], "Si91": [1.51, 4.69, 11.2], "Si92": [9.32, 11.23, 5.64], "Si93": [5.01, 7.03, 4.63], "Si94": [6.11, 7.49, 1.82], "Si95": [2.91, 6.91, 6.63], "Si96": [7.85, 5.31, 2.94], "Si97": [2.47, 2.16, 0.8], "Si98": [-0.25, 3.35, 8.85], "Si99": [0.13, 0.71, 4.62], "Si100": [1.46, 2.62, 6.36], "Si101": [9.59, 4.33, 6.61], "Si102": [5.17, 4.27, 4.07], "Si103": [5.61, 2.02, 8.21], "Si104": [-0.3, 0.79, 10.53], "Si105": [3.64, 1.73, 3.36], "Si106": [3.45, 6.96, 11.27], "Si107": [-0.07, 6.61, 6.78], "Tl108": [3.52, 8.88, 8.88]}}, "gap_in_hse06_ev": 7.48, "gap_in_r2scan_ev": 6.37, "levels": [{"charges": "0/−1", "above_valence_edge_in_hse06_ev": 1.93, "below_conduction_edge_in_hse06_ev": 5.55, "above_valence_edge_in_r2scan_ev": 1.23, "notes_on_hse06": ["Here the spin changes on the atoms beside the Tl, and hardly on the Tl itself."]}, {"charges": "−1/−2", "above_valence_edge_in_hse06_ev": 6.64, "below_conduction_edge_in_hse06_ev": 0.84, "above_valence_edge_in_r2scan_ev": 5.56}], "vertical_levels": [{"from_charge": "0", "to_charge": "−1", "above_valence_edge_in_hse06_ev": 3.7, "below_conduction_edge_in_hse06_ev": 3.78}, {"from_charge": "−1", "to_charge": "0", "above_valence_edge_in_hse06_ev": 0.85, "below_conduction_edge_in_hse06_ev": 6.63}, {"from_charge": "−1", "to_charge": "−2", "above_valence_edge_in_hse06_ev": 8.14, "below_conduction_edge_in_hse06_ev": -0.65, "notes_on_hse06": ["Here it lies within the conduction band."]}, {"from_charge": "−2", "to_charge": "−1", "above_valence_edge_in_hse06_ev": 5.06, "below_conduction_edge_in_hse06_ev": 2.42}], "states_in_hse06": [{"charge": "0", "unpaired_electrons": 1, "carriers": "on or beside the defect", "lowest_of_the_charges_tried_at_fermi_levels": "below 1.93 eV", "formation_energy_in_r2scan_ev": 9.66, "bonds_of_the_added_Tl": "O at 2.06, O at 2.06, O at 2.06, O at 2.36 Å", "atoms_with_most_spin": [{"atom": "O33", "spin": 0.87, "from_the_added_atom_angstrom": 2.4, "bonds": "Si at 1.66, Tl at 2.36 Å"}], "other_minima": [{"uncorrected_energy_over_this_in_hse06_ev": 0.4, "unpaired_electrons": 1}], "unpaired_electrons_tried_in_either_method": [1], "starts": {"HSE06": 3, "r²SCAN": 9}, "largest_force_ev_per_angstrom": 0.033, "relaxed_positions_of_atoms_that_moved_over_0.15_angstrom": {"O1": [7.13, 2.5, 6.92], "O4": [4.99, 6.62, 1.08], "O6": [5.71, 2.11, -0.02], "O7": [4.85, 1.13, 2.29], "O8": [9.06, 0.72, 6.53], "O9": [10.97, 5.15, 5.76], "O10": [11.2, 1.53, 8.94], "O11": [4.13, 3.35, 3.29], "O12": [0.84, 2.12, 4.99], "O13": [9.83, 10.09, 6.54], "O17": [2.32, 1.13, 6.88], "O18": [3.5, 10.77, 6.12], "O19": [2.48, 3.6, 0.56], "O21": [7.92, 3.6, 0.0], "O22": [11.24, 9.76, 0.46], "O23": [7.98, 0.96, -0.17], "O25": [7.42, 1.26, 4.59], "O26": [2.69, 5.5, 10.85], "O27": [0.95, 5.71, 0.59], "O29": [11.06, -0.03, 5.04], "O33": [2.78, 7.77, 8.05], "O34": [9.88, 0.13, 10.7], "O35": [3.36, 1.18, 0.13], "O36": [9.19, 3.16, 5.51], "O40": [5.17, 11.21, 0.3], "O41": [9.53, -0.39, 1.47], "O44": [6.54, 4.5, 3.27], "O46": [6.01, 10.87, 5.47], "O47": [10.31, 4.75, 0.09], "O48": [4.37, 7.46, 10.23], "O49": [6.6, 2.19, 9.39], "O50": [2.36, 10.42, 9.4], "O51": [0.57, 3.03, 7.51], "O53": [2.7, 3.59, 6.13], "O54": [6.17, 8.97, 1.17], "O55": [4.73, 3.24, 7.91], "O56": [3.76, 1.06, 4.67], "O59": [5.63, 7.92, 3.42], "O60": [0.76, 1.67, 0.35], "O61": [11.13, 7.07, 1.17], "O62": [8.36, 10.73, 4.37], "O63": [6.21, 10.98, 2.83], "O65": [1.33, 8.9, 2.34], "O66": [5.35, 0.7, 7.6], "O67": [5.36, 9.87, 7.83], "O68": [-0.07, 11.24, 9.92], "O70": [1.31, 11.35, 4.65], "O72": [1.45, 6.7, 6.15], "Si73": [6.65, 2.05, 10.97], "Si74": [2.9, 0.15, 5.72], "Si80": [5.36, 10.29, 1.66], "Si82": [4.85, 0.95, 0.69], "Si84": [6.88, 11.4, 4.22], "Si86": [8.19, 1.93, 5.87], "Si89": [9.49, 0.81, 0.37], "Si90": [5.0, 10.97, 6.72], "Si92": [9.42, 11.23, 5.5], "Si97": [2.21, 2.05, 0.87], "Si99": [0.38, 0.6, 4.6], "Si100": [1.57, 2.49, 6.4], "Si101": [9.73, 4.36, 6.47], "Si103": [5.94, 2.14, 7.94], "Si104": [-0.55, 0.77, 10.67], "Si105": [3.74, 1.8, 3.24], "Si106": [3.49, 6.78, 11.4], "Tl108": [4.07, 9.28, 9.32]}}, {"charge": "−1", "unpaired_electrons": 0, "lowest_of_the_charges_tried_at_fermi_levels": "above 1.93 eV and below 6.64 eV", "formation_energy_in_r2scan_ev": 10.89, "correction_included_in_hse06_ev": 0.27, "bonds_of_the_added_Tl": "O at 2.08, O at 2.09, O at 2.10, O at 2.10 Å", "unpaired_electrons_tried_in_either_method": [0], "starts": {"HSE06": 1, "r²SCAN": 9}, "largest_force_ev_per_angstrom": 0.006, "relaxed_positions_of_atoms_that_moved_over_0.15_angstrom": {"O1": [7.11, 2.5, 6.96], "O4": [4.96, 6.62, 1.16], "O6": [5.71, 2.12, 0.06], "O7": [4.83, 1.13, 2.33], "O8": [9.01, 0.68, 6.58], "O10": [11.24, 1.53, 8.94], "O11": [4.1, 3.35, 3.31], "O12": [0.82, 2.15, 5.01], "O13": [9.86, 10.06, 6.5], "O15": [1.98, 10.45, 0.34], "O17": [2.28, 1.15, 6.91], "O18": [3.47, 10.78, 6.13], "O19": [2.47, 3.59, 0.59], "O21": [7.91, 3.62, -0.01], "O23": [7.99, 0.98, -0.2], "O25": [7.43, 1.26, 4.61], "O26": [2.69, 5.49, 10.9], "O27": [0.93, 5.69, 0.64], "O29": [11.01, 0.03, 5.04], "O34": [9.88, 0.14, 10.67], "O35": [3.36, 1.18, 0.16], "O36": [9.19, 3.13, 5.56], "O40": [5.2, 11.23, 0.35], "O41": [9.53, -0.34, 1.46], "O46": [5.98, 10.9, 5.48], "O47": [10.28, 4.8, 0.08], "O48": [4.4, 7.48, 10.36], "O49": [6.52, 2.2, 9.4], "O50": [2.44, 10.47, 9.49], "O51": [0.57, 3.08, 7.53], "O53": [2.71, 3.61, 6.12], "O54": [6.21, 8.96, 1.21], "O55": [4.71, 3.3, 7.91], "O56": [3.72, 1.08, 4.7], "O59": [5.67, 7.94, 3.46], "O60": [0.76, 1.66, 0.36], "O62": [8.33, 10.72, 4.39], "O63": [6.21, 10.98, 2.84], "O65": [1.31, 8.93, 2.38], "O66": [5.29, 0.73, 7.58], "O67": [5.35, 9.91, 7.84], "O68": [-0.05, 11.23, 9.93], "O70": [1.26, 11.38, 4.69], "Si73": [6.63, 2.07, 10.98], "Si74": [2.86, 0.16, 5.75], "Si80": [5.37, 10.27, 1.67], "Si82": [4.86, 0.95, 0.73], "Si84": [6.86, 11.4, 4.24], "Si86": [8.17, 1.91, 5.91], "Si89": [9.49, 0.84, 0.34], "Si90": [4.97, 10.98, 6.74], "Si91": [1.41, 4.59, 11.29], "Si97": [2.21, 2.04, 0.9], "Si99": [0.35, 0.64, 4.63], "Si100": [1.57, 2.52, 6.42], "Si101": [9.71, 4.35, 6.5], "Si103": [5.89, 2.17, 7.94], "Si104": [-0.53, 0.76, 10.66], "Si106": [3.49, 6.79, 11.45], "Tl108": [3.91, 9.03, 9.07]}}, {"charge": "−2", "unpaired_electrons": 1, "carriers": "on or beside the defect", "lowest_of_the_charges_tried_at_fermi_levels": "above 6.64 eV", "formation_energy_in_r2scan_ev": 16.45, "correction_included_in_hse06_ev": 1.38, "bonds_of_the_added_Tl": "O at 2.22, O at 2.26, O at 2.30, O at 2.31 Å", "atoms_with_most_spin": [{"atom": "Tl108", "spin": 0.46}, {"atom": "O48", "spin": 0.15, "from_the_added_atom_angstrom": 2.3, "bonds": "Si at 1.56, Tl at 2.30 Å"}, {"atom": "O67", "spin": 0.13, "from_the_added_atom_angstrom": 2.3, "bonds": "Si at 1.56, Tl at 2.26 Å"}, {"atom": "O50", "spin": 0.13, "from_the_added_atom_angstrom": 2.3, "bonds": "Si at 1.56, Tl at 2.31 Å"}], "unpaired_electrons_tried_in_either_method": [1], "starts": {"HSE06": 1, "r²SCAN": 11}, "largest_force_ev_per_angstrom": 0.028, "relaxed_positions_of_atoms_that_moved_over_0.15_angstrom": {"O1": [7.14, 2.46, 6.87], "O2": [3.89, 7.79, 5.66], "O3": [6.31, 6.61, 5.73], "O4": [4.87, 6.61, 1.35], "O6": [5.65, 2.13, -0.12], "O7": [4.87, 1.29, 2.27], "O8": [9.06, 0.69, 6.52], "O9": [11.01, 5.14, 5.79], "O10": [11.19, 1.53, 9.03], "O11": [3.98, 3.43, 3.34], "O12": [0.86, 2.15, 5.05], "O13": [9.83, 10.05, 6.48], "O16": [8.54, 5.37, 6.78], "O17": [2.36, 1.1, 6.89], "O18": [3.56, 10.75, 6.03], "O19": [2.29, 3.56, 0.71], "O21": [7.88, 3.6, -0.06], "O23": [7.93, 0.96, -0.11], "O25": [7.56, 1.32, 4.49], "O26": [2.69, 5.39, 11.05], "O27": [0.86, 5.72, 0.64], "O29": [11.11, -0.03, 5.08], "O30": [2.3, 1.66, 2.53], "O31": [4.36, 5.86, 4.07], "O33": [2.74, 7.92, 8.09], "O34": [9.79, 0.12, 10.69], "O35": [3.32, 1.21, 0.17], "O36": [9.26, 3.15, 5.55], "O40": [5.16, 11.28, 0.34], "O41": [9.52, -0.34, 1.51], "O43": [2.99, 8.06, 0.4], "O44": [6.45, 4.44, 3.25], "O46": [6.04, 11.02, 5.36], "O47": [10.23, 4.81, 0.1], "O48": [4.59, 7.15, 10.4], "O49": [6.66, 2.11, 9.34], "O50": [2.32, 10.5, 9.34], "O51": [0.6, 2.96, 7.6], "O53": [2.72, 3.6, 6.23], "O54": [6.16, 8.95, 1.26], "O55": [4.79, 3.23, 7.92], "O56": [3.8, 1.1, 4.68], "O59": [5.68, 7.97, 3.56], "O60": [0.69, 1.53, 0.44], "O61": [11.08, 7.14, 1.14], "O62": [8.41, 10.76, 4.29], "O63": [6.24, 11.06, 2.76], "O65": [1.33, 8.89, 2.27], "O66": [5.35, 0.66, 7.56], "O67": [5.54, 9.78, 7.63], "O68": [-0.17, 11.18, 9.92], "O70": [1.35, 11.39, 4.63], "O72": [1.53, 6.58, 6.2], "Si73": [6.62, 2.03, 10.92], "Si74": [2.96, 0.14, 5.71], "Si78": [11.28, 6.02, -0.02], "Si80": [5.35, 10.3, 1.64], "Si82": [4.83, 1.0, 0.68], "Si84": [6.94, 11.46, 4.14], "Si85": [9.23, 3.77, 0.81], "Si86": [8.24, 1.92, 5.85], "Si89": [9.44, 0.82, 0.38], "Si90": [5.08, 10.91, 6.67], "Si91": [1.36, 4.57, 11.36], "Si92": [9.44, 11.21, 5.47], "Si93": [5.05, 7.13, 4.8], "Si94": [6.01, 7.53, 2.02], "Si95": [3.0, 7.04, 6.85], "Si97": [2.13, 1.98, 0.95], "Si99": [0.42, 0.63, 4.64], "Si100": [1.62, 2.48, 6.47], "Si101": [9.79, 4.36, 6.51], "Si102": [5.03, 4.41, 4.02], "Si103": [5.95, 2.09, 7.9], "Si104": [-0.6, 0.71, 10.7], "Si105": [3.73, 1.85, 3.26], "Si106": [3.57, 6.7, 11.49], "Si107": [0.06, 6.71, 6.82], "Tl108": [4.17, 9.12, 9.3]}}], "notes_on_the_results": {"warnings": ["HSE06 often shares a hole between two O in silica, as at five of our six sites of Al there, where spin resonance finds it on one."]}}